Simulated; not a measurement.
{"formula": "RaB2C2", "space_group": "I4/mcm", "property": "electric field gradients and quadrupole couplings", "method": {"name": "r²SCAN", "program": "dft", "known_error": "In our tests on 74 crystals, 83 quadrupole couplings of various elements lay typically 10% from the measured ones, and within 25% four times in five, though small ones can be far off."}, "notes": ["The gradients are for atoms at rest. Vzz is the tensor's principal value of largest size. A coupling is the size of eQVzz/h, for the isotope's tabulated quadrupole moment Q (Stone, IAEA, INDC(NDS)-0833, 2021).", "We haven't compared a gradient at Ra with measurement, so the known error doesn't cover it.", "The values leave out spin–orbit coupling.", "The remaining notes are on the crystal's structure and ground state.", "Nearly all the compounds of Ra from which the hull is built are copies of like elements' compounds, so a missing competing phase is likelier than usual."], "caution": "The crystal's structure or ground state is in some doubt; see the notes after the results.", "values": {"sites": {"Ra": {"Vzz_1e21_V_per_m2": -55.5, "asymmetry": 0.0}, "B": {"Vzz_1e21_V_per_m2": 2.71, "asymmetry": 0.12, "Vzz_axis": "along c", "isotope": "11B", "quadrupole_coupling_size_MHz": 2.66, "highest_NQR_line_MHz": 1.33}, "C": {"Vzz_1e21_V_per_m2": 2.86, "asymmetry": 0.02}}}, "structure": {"cell": {"a": 5.443, "c": 9.463}, "sites": [["Ra", "4a", 0, 0, 0.25], ["B", "8h", 0.1405, 0.6405, 0], ["C", "8h", 0.343, 0.843, 0]], "relaxed_in": "r²SCAN", "starting_structure": "a calculated one, made by putting other elements into a structure from the Materials Project or the Crystallography Open Database, with its cell estimated from like compounds, by learned potentials and a fit to DFT's volumes"}, "ground_state": {"method": "r²SCAN", "program": "dft", "energy_above_hull_meV_per_atom": 48, "magnetic_order": "none"}, "notes_on_the_results": {"notes": ["By Löwdin's projections, B's p orbital along the axis of Vzz holds 0.60 electrons, and the two across it 0.82 each on average. These counts move charge from anions to cations, so they compare only between sites with like neighbours, and to about 0.03 electron. In our tests such counts followed large changes of a gradient, but not always those of about 10%.", "The remaining notes are on the crystal's structure and ground state.", "In r²SCAN, a gap as narrow as this crystal's is often half the real one, or less."]}, "run_times": {"this_property": ["r²SCAN single point with electric field gradients (10 atoms, 256 k-points): 13 s on 4 vCPUs (Intel Xeon).", "r²SCAN single point (10 atoms, 256 k-points): 15 s on 4 vCPUs (Intel Xeon).", "Together these used 1.9 vCPU-minutes."]}}